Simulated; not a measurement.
{"formula": "Y2Pt2S7", "space_group": "Fd-3m", "property": "refractive index and optical absorption", "method": {"name": "r²SCAN by independent particles, moved to HSE06's gap, without excitons, local fields, phonons or spin–orbit coupling", "program": "dft", "known_error": "In our tests on 54 crystals with direct gaps over 1.2 eV, it missed the refractive index measured below the gap by 3% on average, while Abbe numbers were about a quarter too high, and absorption near the edge was often only half the measured."}, "notes": ["If p, d or f levels of Pt form a band edge, spin–orbit coupling mixes them, which can brighten a weak or forbidden transition, though not one that parity forbids.", "The onsets share the error of HSE06's gap. In our tests on nine compounds of Pd, Pt or Ir without moments, none an oxide, fluoride or chloride, HSE06 missed the measured gap by 0.3 eV on average, either way."], "caution": "Some of these results are doubtful; see the notes after them.", "structure": {"origin_choice": 2, "cell": {"a": 12.171}, "sites": [["Y", "16c", 0, 0, 0], ["Pt", "16d", 0.5, 0.5, 0.5], ["S", "8a", 0.125, 0.125, 0.125], ["S", "48f", 0.4141, 0.125, 0.125]], "relaxed_in": "r²SCAN", "starting_structure": "a calculated one from the Materials Project"}, "values": {"refractive_index_at_long_wavelengths": 3.4, "electronic_permittivity": 11.6, "refractive_index_at_589_nm": 3.68, "abbe_number": null, "onset_of_direct_absorption_at_1_per_μm_eV": 1.22, "onset_above_band_gap_eV": 0.16, "onset_of_direct_absorption_at_10_per_μm_eV": 1.84, "direct_absorption_at_589_nm_per_μm": 15, "efficiency_of_an_ideal_solar_cell_0.5_μm_thick_by_direct_absorption_percent": 27.5}, "ground_state": {"method": "r²SCAN", "program": "dft", "energy_above_hull_meV_per_atom": 82, "magnetic_order": "none"}, "notes_on_the_results": {"notes": ["Every transition is moved up by 0.40 eV, which makes the least direct gap 1.14 eV, as in HSE06. The band gap in HSE06 is 1.05 eV, and without phonons nothing is absorbed between the two.", "The transition across r²SCAN's least direct gap, at Γ, is weak: its Kane energy 2|p|²/m is 0.27 eV, as a mean over polarisations. Several states lie at each end, and the Kane energy is summed over those at one end. The first transition at that point whose mean Kane energy is 1 eV or more lies 0.75 eV higher.", "Up to 8 eV, the mean ε₂, smoothed by 0.1 eV, has peaks of 8.2 at 2.0 eV, 13 at 2.5 eV, 13 at 4.0 eV and 7.4 at 7.0 eV.", "Light of 589 nm lies above the direct gap, so the index there is the real part of a complex one, which we haven't tested and which can change fast with the wavelength. The index doesn't rise from 656 nm to 486, where it is 4.65 and 3.65, so it has no Abbe number.", "Sunlight (AM1.5G) offers 45.5 mA/cm² above the band gap of 1.05 eV, of which a film 500 nm thick on a mirror, with no reflection at its front, absorbs 39.3 by direct transitions. With only the radiative loss of a perfect absorber with that gap, a film's efficiency would be 27.5%.", "Spin–orbit coupling, which is left out, narrows the least direct gap by 0.08 eV, and may move the onsets by as much.", "The remaining notes are on the crystal's structure and ground state.", "At its size, the gap in r²SCAN is typically 20 to 40% too narrow, by our tests, and can be under half the real one."]}, "run_times": {"this_property": ["HSE06 single point (22 atoms, 4×4×4 k-mesh): 46 s on 16 vCPUs (AMD EPYC).", "r²SCAN single point with independent-particle optics (22 atoms, 4×4×4 k-mesh, 226 bands, k·p interpolation between the k-points): 65 s on 4 vCPUs (AMD EPYC).", "r²SCAN single point with independent-particle optics (22 atoms, 4×4×4 k-mesh, 1 k-point for the optics, 71 empty bands): 22 s on 4 vCPUs (AMD EPYC).", "Together these used 18 vCPU-minutes."]}}